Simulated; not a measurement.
{"formula": "Rh5B4", "space_group": "P6_3/mmc", "property": "surface energy and work function", "of": {"face": "(0 0 0 1)", "termination": "Rh, with B at 0.78 Å beneath it as cut"}, "method": {"name": "r²SCAN on a slab", "program": "dft", "known_error": "In our r²SCAN tests, work functions were 0.2 eV too low on average and up to 0.7 (37 faces of 16 crystals), and five elements' mean surface energies within 21% of measurement; compounds' are untested."}, "notes": ["The surface stress is rough: in our test on one face of a metal, it went from 0.8 to 1.9 N/m with the mesh and the thickness.", "The cut breaks 31.5 Rh–Rh (2.72 Å) bonds per nm², for the two new faces together.", "The slab is bare and stoichiometric. A learned potential (PET-OMat) chose its cut and starting positions, from which r²SCAN relaxed it. A reconstruction may have been missed, and no other thickness was tried."], "structure": {"cell": {"a": 3.318, "c": 20.298}, "sites": [["Rh", "2c", "1/3", "2/3", 0.25], ["Rh", "4e", 0, 0, 0.1476], ["Rh", "4f", "1/3", "2/3", 0.0474], ["B", "4f", "1/3", "2/3", 0.5859], ["B", "4f", "1/3", "2/3", 0.6963]], "relaxed_in": "r²SCAN", "starting_structure": "a measured one from the Crystallography Open Database", "slab": {"atoms": 18, "thickness_A": 20.3, "surface_cell": {"a": 3.32, "b": 3.32, "gamma": 120.0}}}, "values": {"surface_energy_J_per_m2": 1.84, "work_function_eV": 4.58, "tensile_surface_stress_averaged_over_directions_N_per_m": 3.7, "outer_atoms_move_out_from_slab_middle_A": {"Rh": 0.0}}, "ground_state": {"method": "r²SCAN", "program": "dft", "energy_above_hull_meV_per_atom": 0, "magnetic_order": "none"}, "run_times": {"this_property": ["The learned potential PET-OMat, first guess at the structure, which DFT may not use (18 atoms): 8 s on 4 vCPUs (AMD EPYC).", "The learned potential PET-OMat, screening and relaxations of candidate slabs, 4 runs: from 2.0 min (at most 112 atoms, 1 face) to 7.9 min (at most 185 atoms, 7 faces) on 16 vCPUs (AMD EPYC), summing to 15 min.", "r²SCAN relaxation in a fixed cell, 4 runs (cell with vacuum): from 10 s (18 atoms, 121 k-points, 5 steps) to 2.2 min (72 atoms, 22 k-points, 6 steps) on 16 vCPUs (AMD EPYC), summing to 4.6 min.", "r²SCAN single point, 7 runs: from 9 s (18 atoms, 289 k-points, cell with vacuum) to 1.9 min (72 atoms, 51 k-points, cell with vacuum) on 16 vCPUs (AMD EPYC), summing to 6.1 min.", "Together these used 6.7 vCPU-hours.", "These runs were for 4 cuts of its faces together."]}}